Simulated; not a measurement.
{"formula": "Ca3Ni2Ge4", "space_group": "C2/m", "property": "electric field gradients and quadrupole couplings", "method": {"name": "r²SCAN", "program": "our DFT code", "known_error": "In our tests on 74 crystals, 83 quadrupole couplings of various elements lay typically 10% from the measured ones, and within 25% four times in five, though small ones can be far off."}, "notes": ["The gradients are for atoms at rest. Vzz is the tensor's principal value of largest size. A coupling is the size of eQVzz/h, for the isotope's tabulated quadrupole moment Q (Stone, IAEA, INDC(NDS)-0833, 2021). A site's number counts its element's sites in the structure's order.", "The gradient at Ni is less sure than the known error says. In our repeats of gradients over 0.3 × 10²¹ V/m² that passed our other checks, our DFT code's and VASP's sizes differed by over a quarter at 17 of 48 sites of Ni and 12 of 44 of Ir, against 4% of all others."], "caution": "Some of these results are doubtful; see the notes after them.", "structure": {"cell": {"a": 11.349, "b": 3.958, "c": 8.417, "beta": 97.93}, "sites": [["Ca", "2a", 0, 0, 0], ["Ca", "4i", 0.335, 0, 0.3394], ["Ni", "4i", 0.3908, 0, 0.7212], ["Ge", "4i", 0.0573, 0, 0.3818], ["Ge", "4i", 0.2839, 0, 0.9307]], "relaxed_in": "r²SCAN", "starting_structure": "a calculated one from the Alexandria database"}, "values": {"sites": {"Ca1": {"Vzz_1e21_V_per_m2": 1.62, "asymmetry": 0.5, "Vzz_axis": "at 54° to its shortest bond (to Ge)", "isotope": "43Ca", "quadrupole_coupling_size_MHz": 1.6, "highest_NQR_line_MHz": 0.333}, "Ca2": {"Vzz_1e21_V_per_m2": -1.1, "asymmetry": 0.12, "Vzz_axis": "at 56° to its shortest bond (to Ge)", "isotope": "43Ca", "quadrupole_coupling_size_MHz": 1.09, "highest_NQR_line_MHz": 0.233}, "Ni": {"Vzz_1e21_V_per_m2": -1.65, "asymmetry": 0.37, "isotope": "61Ni", "quadrupole_coupling_size_MHz": 6.48, "highest_NQR_line_MHz": 3.32}, "Ge1": {"Vzz_1e21_V_per_m2": -7.93, "asymmetry": 0.27, "isotope": "73Ge", "quadrupole_coupling_size_MHz": 37.6, "highest_NQR_line_MHz": 6.23}, "Ge2": {"Vzz_1e21_V_per_m2": 6.35, "asymmetry": 0.71, "isotope": "73Ge", "quadrupole_coupling_size_MHz": 30.1, "highest_NQR_line_MHz": 4.81}}}, "ground_state": {"method": "r²SCAN", "program": "our DFT code", "energy_above_hull_meV_per_atom": 48, "magnetic_order": "none"}, "notes_on_the_results": {"notes": ["At Ni, Ge1 and Ge2, a coarser mesh of k-points may change the gradient by up to a quarter, or by 0.04 × 10²¹ V/m² where it is small.", "The remaining notes are on the crystal's structure and ground state.", "Another structure of this formula, one from Alexandria in space group C2/m too but with its atoms arranged differently, lies 8 meV per atom below the crystal."]}, "run_times": {"this_property": ["Our DFT code, r²SCAN single point with electric field gradients, 2 runs (9 atoms): 35 s (1,152 k-points) and 79 s (2,400 k-points) on 16 vCPUs (Intel Xeon)."]}}